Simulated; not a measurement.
{"formula": "C26H32N2O8", "space_group": "P-1", "property": "band gap", "method": {"name": "HSE06, without phonons or spin–orbit coupling, but for the values that name the coupling", "program": "dft", "known_error": "In our tests on crystals of molecules or rare-gas atoms, HSE06's gap was 2 to 4.6 eV narrower than our G₀W₀'s and 3.8 narrower than one measured band gap, though 0.3 above one edge of absorption."}, "notes": ["Coordinates of k are in the reciprocal axes of the conventional cell."], "structure": {"cell": {"a": 5.894, "b": 9.002, "c": 11.298, "alpha": 102.04, "beta": 97.31, "gamma": 98.38}, "sites": [["C", "2i", 0.0297, 0.2441, 0.4651], ["C", "2i", 0.0652, 0.888, 0.6494], ["C", "2i", 0.1039, 0.381, 0.9547], ["C", "2i", 0.107, 0.5985, 0.1063], ["C", "2i", 0.1168, 0.7895, 0.7479], ["C", "2i", 0.1955, 0.6879, 0.5406], ["C", "2i", 0.1995, 0.6496, 0.6689], ["C", "2i", 0.2195, 0.2508, 0.904], ["C", "2i", 0.227, 0.7081, 0.2227], ["C", "2i", 0.2887, 0.8779, 0.8587], ["C", "2i", 0.2952, 0.9504, 0.6169], ["C", "2i", 0.3737, 0.8313, 0.5535], ["C", "2i", 0.4201, 0.606, 0.7226], ["H", "2i", 0.0456, 0.2492, 0.2221], ["H", "2i", 0.0489, 0.0303, 0.3236], ["H", "2i", 0.065, 0.1983, 0.5466], ["H", "2i", 0.0648, 0.5489, 0.6615], ["H", "2i", 0.1078, 0.7281, 0.2886], ["H", "2i", 0.1038, 0.141, 0.8937], ["H", "2i", 0.182, 0.3218, 0.4545], ["H", "2i", 0.2086, 0.5892, 0.4692], ["H", "2i", 0.2596, 0.2583, 0.8133], ["H", "2i", 0.2925, 0.8207, 0.2056], ["H", "2i", 0.3216, 0.9682, 0.0298], ["H", "2i", 0.3705, 0.6632, 0.2651], ["H", "2i", 0.3802, 0.2517, 0.9638], ["H", "2i", 0.3891, 0.0672, 0.6511], ["H", "2i", 0.4376, 0.4462, 0.1297], ["H", "2i", 0.4574, 0.1673, 0.4742], ["O", "2i", 0.1997, 0.9013, 0.9609], ["O", "2i", 0.4159, 0.413, 0.3308], ["O", "2i", 0.4084, 0.5815, 0.8335], ["O", "2i", 0.4934, 0.9272, 0.8552], ["N", "2i", 0.2056, 0.4798, 0.0597]], "relaxed_in": "r²SCAN+rVV10", "starting_structure": "a measured one from the Crystallography Open Database"}, "values": {"band_gap_eV": 4.25, "gap_type": "direct", "valence_top_at": "zone-boundary point k = (0.5, 0, 0)", "conduction_bottom_at": "zone-boundary point k = (0.5, 0, 0)", "least_direct_gap_eV": 4.25, "band_gap_with_spin_orbit_eV": 4.25}, "ground_state": {"method": "r²SCAN+rVV10", "program": "dft", "energy_above_hull_meV_per_atom": 170, "band_gap_eV": 3.29, "magnetic_order": "none"}, "notes_on_the_results": {"notes": ["The conduction bands are as low at the zone-boundary point k = (0.5, 0, −0.5), to within 0.01 eV.", "Spin–orbit coupling doesn't change the gap in r²SCAN on this structure, and so is taken not to change HSE06's.", "The remaining notes are on the crystal's structure and ground state.", "Its volume ends 9% smaller than in the measured structure from which it began. The calculation leaves out thermal and zero-point expansion."]}, "run_times": {"this_property": ["HSE06 single point with band energies (68 atoms, 12 k-points, bands at 5 k-points): 29 s on 32 vCPUs (Intel Xeon).", "r²SCAN single point, 2 runs (68 atoms): 7 s (16 k-points) and 29 s (72 k-points) on 16 vCPUs.", "r²SCAN single point with band energies, 2 runs (68 atoms, 16 k-points): 25 s (bands at 45 k-points) and 44 s (bands at 82 k-points) on 16 vCPUs (Intel Xeon).", "r²SCAN+SOC single point with band energies (68 atoms, 16 k-points, with a search for the band edges over many further k-points): 15 s on 16 vCPUs (AMD EPYC).", "Together these used 47 vCPU-minutes.", "Of these, the runs added for a study of the band edges with spin–orbit coupling (methods run: r²SCAN, r²SCAN+SOC) used 32 vCPU-minutes.", "A calculation may also rest on runs that weren't added for it."]}}